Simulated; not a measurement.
{"subject": "A step of wet etching: the Si–N bond of Si(NH₂)₂(OH)–NHSiH₃, attacked in water by HF₂⁻, with 2 further water molecules", "context": "The cluster is a free molecule that stands for one site of silicon nitride, with no lattice to hold it. The etchant is met in buffered and dilute HF. Clusters and etchants are crossed systematically, so this needn't be a workable etch, and one step's rate isn't a film's etch rate.", "cluster_smiles": "N[Si:1](N)(O)[NH:2][SiH3]", "etchant_smiles": "[F-:3].F", "numbered_atoms": "1 is the centre, 2 leaves it, and 3 or an atom like it attacks. Protons on N, O, S and halogens are free to move, so the names are of the starting forms.", "total_charge": -1, "method": {"search": "A learned potential (OrbMol-v2), with a correction for the solvent that we fitted to DFT, searched at random for the complexes, intermediates and saddles, with protons passing directly or by way of the other molecules. It kept only paths on which the named etchant breaks the named bond, though a water may bind the centre too, and which leave the cluster's other bonds whole. So an attack by another of the molecules, on another bond or on a capping group may be faster. Most of that search ran on a quicker network that we taught to copy the potential, which then refined the lowest. All structures are closed shells, so no path by way of radicals, or of the solid's own electrons and holes, was searched.", "structures_and_vibrations": "B3LYP-D4 in PySCF, in a C-PCM continuum of water with SMD's radii (but at least 2 Å for metals), then converged the lowest candidates, followed each saddle downhill to both its ends by relaxations in short steps, and gave the vibrations, by differences of its forces. Its basis is def2-SVP on H to F, and def2-TZVP on heavier atoms without the main groups' f functions, with diffuse functions on N, chalcogens and halogens. Every structure, vibration and energy here is from DFT or beyond. ", "energies": "Final energies are single points by PySCF, in the def2-TZVPD basis with density fitting, in SMD's continuum of water at 25 °C, with SMD18's radii for Br and I and at least 2 Å for each metal. Elements past Kr have def2's scalar-relativistic core potentials, and there is no other relativity, no spin–orbit coupling and no counterpoise correction. The second continuum is C-PCM, with 1.2 times the van der Waals radii (1.32 Å for H, and at least 2.4 Å for metals) and no surface tensions. The values in a vacuum are on the same structures. There most ions with two or more negative charges don't bind their last electrons, which only the basis holds in. CCSD(T) is a composite estimate of its basis limit in a vacuum, with ωB97M-V's solvation energy added: Hartree–Fock in quadruple zeta, MP2's correlation extrapolated from triple and quadruple zeta (both by PySCF), and Psi4's DLPNO-CCSD(T) less its local MP2 in triple zeta, with its normal cut-offs, but for a tight one on pairs and looser ones on triples. The bases are jun-cc-pV(n+d)Z for H, B to F and Al to Cl, cc-pwCVnZ for the d block, and aug-cc-pwCVnZ less its highest diffuse shell for the heavier p block, with core potentials from Cu on. The d block's outer cores and the heavier p block's d shells are correlated, and other cores are frozen. On 14 small reactions of ours, the local approximation was 0.014 eV (0.6% of their mean size) from canonical CCSD(T) on average, and at most 0.04 eV (3%), and bound every complex a little too weakly.", "charges_and_bond_orders": "Charges, Wiberg's bond orders (both in intrinsic atomic orbitals) and frontier levels are ωB97M-V's in SMD. Atoms are numbered by their lines in that point's own structure, and angles are in degrees.", "free_energies": "A free energy adds to each method's energy the zero-point and thermal terms of a rigid rotor and harmonic oscillator, with Grimme's free-rotor entropy for soft modes, at 1 mol/L. Each state is the lowest arrangement that was found for it, with no symmetry number or entropy of conformers, so values are for one bond. Changes of conformer and of hydrogen bonds, the moves of protons away from an intermediate's centre or within the reactants' and products' complexes, and a metal's uptake of water are all taken to be fast.", "barriers_and_rates": "The barrier is the largest rise in free energy along the path, from the separate reactants, their complex, or any intermediate that is reached before that rise's top. B3LYP-D4, with estimated thermal terms, judges which minima off the path are so reached. But where such a minimum seemed deep enough to raise the barrier, and its way in lay within about 30 kJ/mol of that top, ωB97M-V at 25 °C settles it for all methods. Every method's barrier is along the path that is lowest by ωB97M-V, which needn't be its own lowest. Rates are Eyring's, with no tunnelling or recrossing. The continuum is that of pure water at 25 °C at every temperature, which is a rough stand-in for a hot or concentrated bath, and its own entropy is counted in the energy. Bringing molecules together costs a gas's entropy here, so a barrier from the separate reactants probably grows too fast with temperature, by roughly 15 kJ/mol in 100 K, and these rates give no reliable activation energy."}, "known_errors": "These calculations missed their check against measurements, in every method. On 31 measured rates of molecules in water, ωB97M-V's barriers are 13 kJ/mol (17%) off on average, which is over a hundredfold in rate. It orders 49 of 53 clearly different pairs of molecules' rates rightly, but its differences are about as far off as the measured ones are large. Against 19 etch rates of Si, Ge and their compounds, each taken as one site's barrier, it's 27 kJ/mol (30%) off, and orders only 16 of 21 clear pairs rightly, so it doesn't predict selectivities. Its 22 activation energies are 30 kJ/mol (51%) too low on average. No molecule tested an oxidation, fluoride's attack on Si, or any bond of Si or Ge but Si–O, and nothing tested HfO₂, ZrO₂, a low-k film or any III–V compound but AlN. For Si–N bonds, ωB97M-V's barriers are 38 kJ/mol (40%) too low on average against six etch rates of silicon nitride, and they wrongly make it faster than silica in dilute HF. In our own tests, three new searches in place of the one, with an earlier and less thorough way of following them up, moved 102 barriers by 4 kJ/mol (6%) on average, 13 of them by over 10, and by at most 26. Converging and vibrating the structures again in a triple-zeta basis on every atom moved 21 smaller cases' barriers by 1.2 kJ/mol (1.4%) on average, and by at most 4. The forces leave out the grid's response. Adding it, on a finer grid, moved 34 structures' free energies by 0.3 kJ/mol on average (0.4% of a typical barrier), and by at most 3.", "separate_reactants": {"about": "The zero of every level is the cluster alone at 1 mol/L, and the etchant together with its waters at 1 mol/L, each in the continuum. The etchant's waters are arranged as in a further search, for forms with fewer hydrogen bonds, whose softer vibrations lower the free energy. ", "cluster": {"centre": "Si2", "centre's_charge": 1.8, "centre's_neighbours": [{"atoms": "Si2–N5", "group": "NH(Si), which leaves", "length_ang": 1.723, "bond_order": 0.75, "charge": -1.21, "hydrogen_bonds_accepted": 0}, {"atoms": "Si2–N1", "group": "NH₂", "length_ang": 1.705, "bond_order": 0.84, "charge": -1.05, "hydrogen_bonds_accepted": 0, "angle_from_the_leaving_atom": 107}, {"atoms": "Si2–N3", "group": "NH₂", "length_ang": 1.713, "bond_order": 0.81, "charge": -1.06, "hydrogen_bonds_accepted": 0, "angle_from_the_leaving_atom": 121}, {"atoms": "Si2–O4", "group": "OH", "length_ang": 1.667, "bond_order": 0.7, "charge": -0.92, "hydrogen_bonds_accepted": 0, "angle_from_the_leaving_atom": 100}], "highest_filled_eV": -9.376, "lowest_empty_eV": 0.776}, "etchant_with_its_waters": {"molecules": "HF₂⁻ + 2 H₂O", "highest_filled_eV": -11.267, "imaginary_modes_counted_as_real_per_cm": ["16i", "4i"]}}, "mechanism": "associative: the centre takes a new group, and the bond breaks afterwards", "lowest_path_found": [{"point": "the reactants' complex", "molecules": "Si₂H₁₀N₃O⁺ + 2 F⁻ + 2 H₂O", "free_energy_at_25_C_kJ_per_mol": {"ωB97M-V": 25.9, "PBE0-D3(BJ)": 18.4, "r²SCAN-D4": 10.3, "LC-ωPBE-D3(BJ)": 25.1, "CCSD(T)": 34.4, "ωB97M-V in C-PCM": 34.1}, "energy_without_thermal_terms_by_ωB97M-V_kJ_per_mol": -57.6, "centre": "Si2", "centre's_charge": 1.83, "centre's_neighbours": [{"atoms": "Si2–N5", "group": "NH(Si), which leaves", "length_ang": 1.699, "bond_order": 0.8, "charge": -1.21, "hydrogen_bonds_accepted": 0}, {"atoms": "Si2–N1", "group": "NH₂", "length_ang": 1.691, "bond_order": 0.86, "charge": -1.05, "hydrogen_bonds_accepted": 0, "angle_from_the_leaving_atom": 110}, {"atoms": "Si2–N3", "group": "NH₃", "length_ang": 1.844, "bond_order": 0.53, "charge": -0.82, "hydrogen_bonds_accepted": 0, "angle_from_the_leaving_atom": 104}, {"atoms": "Si2–O4", "group": "OH", "length_ang": 1.613, "bond_order": 0.84, "charge": -0.95, "hydrogen_bonds_accepted": 0, "angle_from_the_leaving_atom": 118}]}, {"point": "saddle 1", "what": "Between the two ends of its descents, Si2–F7 forms.", "unstable_mode_per_cm": "139i", "that_mode_mostly_changes": ["Si2–F7"], "free_energy_at_25_C_kJ_per_mol": {"ωB97M-V": 52.3, "PBE0-D3(BJ)": 55.7, "r²SCAN-D4": 45.8, "LC-ωPBE-D3(BJ)": 56.5, "CCSD(T)": 61.1, "ωB97M-V in C-PCM": 58.9}, "energy_without_thermal_terms_by_ωB97M-V_kJ_per_mol": -33.4, "centre": "Si2", "centre's_charge": 1.81, "centre's_neighbours": [{"atoms": "Si2–N5", "group": "NH(Si), which leaves", "length_ang": 1.705, "bond_order": 0.81, "charge": -1.18, "hydrogen_bonds_accepted": 0}, {"atoms": "Si2–N1", "group": "NH₂", "length_ang": 1.727, "bond_order": 0.79, "charge": -1.06, "hydrogen_bonds_accepted": 0, "angle_from_the_leaving_atom": 103}, {"atoms": "Si2–N3", "group": "NH₃", "length_ang": 1.838, "bond_order": 0.54, "charge": -0.82, "hydrogen_bonds_accepted": 0, "angle_from_the_leaving_atom": 113}, {"atoms": "Si2–O4", "group": "OH", "length_ang": 1.654, "bond_order": 0.75, "charge": -0.91, "hydrogen_bonds_accepted": 0, "angle_from_the_leaving_atom": 126}, {"atoms": "Si2–F7", "group": "F", "length_ang": 2.264, "bond_order": 0.17, "charge": -0.69, "hydrogen_bonds_accepted": 1, "angle_from_the_leaving_atom": 77}]}, {"point": "intermediate 1", "what": "an adduct", "molecules": "Si₂H₁₀N₃OF + F⁻ + 2 H₂O", "free_energy_at_25_C_kJ_per_mol": {"ωB97M-V": -20.3, "PBE0-D3(BJ)": -16.7, "r²SCAN-D4": -28.8, "LC-ωPBE-D3(BJ)": -15.2, "CCSD(T)": -18.6, "ωB97M-V in C-PCM": -9.9}, "energy_without_thermal_terms_by_ωB97M-V_kJ_per_mol": -107.4, "centre": "Si2", "centre's_charge": 1.81, "centre's_neighbours": [{"atoms": "Si2–N5", "group": "NH(Si), which leaves", "length_ang": 1.739, "bond_order": 0.75, "charge": -1.19, "hydrogen_bonds_accepted": 0}, {"atoms": "Si2–N1", "group": "NH₂", "length_ang": 1.749, "bond_order": 0.74, "charge": -1.02, "hydrogen_bonds_accepted": 1, "angle_from_the_leaving_atom": 124}, {"atoms": "Si2–N3", "group": "NH₃", "length_ang": 2.032, "bond_order": 0.4, "charge": -0.78, "hydrogen_bonds_accepted": 0, "angle_from_the_leaving_atom": 89}, {"atoms": "Si2–O4", "group": "OH", "length_ang": 1.67, "bond_order": 0.72, "charge": -0.96, "hydrogen_bonds_accepted": 0, "angle_from_the_leaving_atom": 119}, {"atoms": "Si2–F7", "group": "F", "length_ang": 1.721, "bond_order": 0.47, "charge": -0.64, "hydrogen_bonds_accepted": 0, "angle_from_the_leaving_atom": 90}], "imaginary_modes_counted_as_real_per_cm": ["26i"]}, {"point": "saddle 2", "what": "Between the two ends of its descents, Si2–F8 forms.", "unstable_mode_per_cm": "123i", "that_mode_mostly_changes": ["Si2–F8"], "free_energy_at_25_C_kJ_per_mol": {"ωB97M-V": 43.1, "PBE0-D3(BJ)": 55.3, "r²SCAN-D4": 40.3, "LC-ωPBE-D3(BJ)": 52.6, "CCSD(T)": 50.9, "ωB97M-V in C-PCM": 54.5}, "energy_without_thermal_terms_by_ωB97M-V_kJ_per_mol": -36.3, "centre": "Si2", "centre's_charge": 1.79, "centre's_neighbours": [{"atoms": "Si2–N5", "group": "NH(Si), which leaves", "length_ang": 1.761, "bond_order": 0.67, "charge": -1.2, "hydrogen_bonds_accepted": 0}, {"atoms": "Si2–N1", "group": "NH₂", "length_ang": 1.773, "bond_order": 0.72, "charge": -1.02, "hydrogen_bonds_accepted": 0, "angle_from_the_leaving_atom": 99}, {"atoms": "Si2–N3", "group": "NH₃", "length_ang": 2.015, "bond_order": 0.39, "charge": -0.76, "hydrogen_bonds_accepted": 0, "angle_from_the_leaving_atom": 95}, {"atoms": "Si2–O4", "group": "OH", "length_ang": 1.723, "bond_order": 0.64, "charge": -0.94, "hydrogen_bonds_accepted": 0, "angle_from_the_leaving_atom": 97}, {"atoms": "Si2–F7", "group": "F", "length_ang": 1.718, "bond_order": 0.5, "charge": -0.65, "hydrogen_bonds_accepted": 0, "angle_from_the_leaving_atom": 101}, {"atoms": "Si2–F8", "group": "F", "length_ang": 2.308, "bond_order": 0.18, "charge": -0.66, "hydrogen_bonds_accepted": 2, "angle_from_the_leaving_atom": 172}]}, {"point": "intermediate 2", "what": "an adduct", "molecules": "Si₂H₁₀N₃OF₂⁻ + 2 H₂O", "free_energy_at_25_C_kJ_per_mol": {"ωB97M-V": 19.6, "PBE0-D3(BJ)": 27.2, "r²SCAN-D4": 10.1, "LC-ωPBE-D3(BJ)": 28.5, "CCSD(T)": 24.6, "ωB97M-V in C-PCM": 29.3}, "energy_without_thermal_terms_by_ωB97M-V_kJ_per_mol": -74.7, "centre": "Si2", "centre's_charge": 1.81, "centre's_neighbours": [{"atoms": "Si2–N5", "group": "NH(Si), which leaves", "length_ang": 1.853, "bond_order": 0.58, "charge": -1.16, "hydrogen_bonds_accepted": 1}, {"atoms": "Si2–N1", "group": "NH₂", "length_ang": 1.832, "bond_order": 0.61, "charge": -0.98, "hydrogen_bonds_accepted": 1, "angle_from_the_leaving_atom": 92}, {"atoms": "Si2–N3", "group": "NH₃", "length_ang": 2.027, "bond_order": 0.38, "charge": -0.76, "hydrogen_bonds_accepted": 0, "angle_from_the_leaving_atom": 89}, {"atoms": "Si2–O4", "group": "OH", "length_ang": 1.766, "bond_order": 0.58, "charge": -0.97, "hydrogen_bonds_accepted": 0, "angle_from_the_leaving_atom": 175}, {"atoms": "Si2–F7", "group": "F", "length_ang": 1.737, "bond_order": 0.48, "charge": -0.67, "hydrogen_bonds_accepted": 0, "angle_from_the_leaving_atom": 92}, {"atoms": "Si2–F8", "group": "F", "length_ang": 1.761, "bond_order": 0.45, "charge": -0.65, "hydrogen_bonds_accepted": 0, "angle_from_the_leaving_atom": 89}]}, {"point": "saddle 3", "what": "Between the two ends of its descents, H23 moves from O10 to N5.", "unstable_mode_per_cm": "997i", "that_mode_mostly_changes": ["O10–H23", "N5–H23"], "free_energy_at_25_C_kJ_per_mol": {"ωB97M-V": 40.7, "PBE0-D3(BJ)": 42.6, "r²SCAN-D4": 23.5, "LC-ωPBE-D3(BJ)": 45.7, "CCSD(T)": 46.6, "ωB97M-V in C-PCM": 52.3}, "energy_without_thermal_terms_by_ωB97M-V_kJ_per_mol": -48.1, "centre": "Si2", "centre's_charge": 1.82, "centre's_neighbours": [{"atoms": "Si2–N5", "group": "NH₂(Si), which leaves", "length_ang": 1.931, "bond_order": 0.48, "charge": -1.04, "hydrogen_bonds_accepted": 0}, {"atoms": "Si2–N1", "group": "NH₂", "length_ang": 1.817, "bond_order": 0.64, "charge": -1.01, "hydrogen_bonds_accepted": 1, "angle_from_the_leaving_atom": 91}, {"atoms": "Si2–N3", "group": "NH₃", "length_ang": 1.999, "bond_order": 0.41, "charge": -0.76, "hydrogen_bonds_accepted": 0, "angle_from_the_leaving_atom": 89}, {"atoms": "Si2–O4", "group": "OH", "length_ang": 1.747, "bond_order": 0.6, "charge": -0.96, "hydrogen_bonds_accepted": 0, "angle_from_the_leaving_atom": 94}, {"atoms": "Si2–F7", "group": "F", "length_ang": 1.733, "bond_order": 0.48, "charge": -0.66, "hydrogen_bonds_accepted": 0, "angle_from_the_leaving_atom": 172}, {"atoms": "Si2–F8", "group": "F", "length_ang": 1.746, "bond_order": 0.46, "charge": -0.64, "hydrogen_bonds_accepted": 0, "angle_from_the_leaving_atom": 87}], "other_changing_bonds": [{"atoms": "N5–H23", "length_ang": 1.247, "bond_order": 0.48}, {"atoms": "O10–H23", "length_ang": 1.281, "bond_order": 0.38}]}, {"point": "intermediate 3", "what": "an adduct", "molecules": "Si₂H₁₁N₃OF₂ + OH⁻ + H₂O", "free_energy_at_25_C_kJ_per_mol": {"ωB97M-V": 40.0, "PBE0-D3(BJ)": 45.5, "r²SCAN-D4": 29.0, "LC-ωPBE-D3(BJ)": 46.5, "CCSD(T)": 45.0, "ωB97M-V in C-PCM": 54.3}, "energy_without_thermal_terms_by_ωB97M-V_kJ_per_mol": -57.2, "centre": "Si2", "centre's_charge": 1.83, "centre's_neighbours": [{"atoms": "Si2–N5", "group": "NH₂(Si), which leaves", "length_ang": 1.997, "bond_order": 0.41, "charge": -0.96, "hydrogen_bonds_accepted": 0}, {"atoms": "Si2–N1", "group": "NH₂", "length_ang": 1.812, "bond_order": 0.64, "charge": -1.01, "hydrogen_bonds_accepted": 1, "angle_from_the_leaving_atom": 89}, {"atoms": "Si2–N3", "group": "NH₃", "length_ang": 1.969, "bond_order": 0.44, "charge": -0.77, "hydrogen_bonds_accepted": 0, "angle_from_the_leaving_atom": 88}, {"atoms": "Si2–O4", "group": "OH", "length_ang": 1.737, "bond_order": 0.61, "charge": -0.95, "hydrogen_bonds_accepted": 0, "angle_from_the_leaving_atom": 91}, {"atoms": "Si2–F7", "group": "F", "length_ang": 1.719, "bond_order": 0.49, "charge": -0.66, "hydrogen_bonds_accepted": 0, "angle_from_the_leaving_atom": 172}, {"atoms": "Si2–F8", "group": "F", "length_ang": 1.739, "bond_order": 0.47, "charge": -0.64, "hydrogen_bonds_accepted": 0, "angle_from_the_leaving_atom": 85}]}, {"point": "saddle 4", "what": "Between the two ends of its descents, Si2–N5 breaks and H16 moves from N3 to O10.", "unstable_mode_per_cm": "52i", "that_mode_mostly_changes": ["Si2–N5"], "free_energy_at_25_C_kJ_per_mol": {"ωB97M-V": 50.1, "PBE0-D3(BJ)": 57.2, "r²SCAN-D4": 39.5, "LC-ωPBE-D3(BJ)": 61.6, "CCSD(T)": 53.7, "ωB97M-V in C-PCM": 57.0}, "energy_without_thermal_terms_by_ωB97M-V_kJ_per_mol": -30.8, "centre": "Si2", "centre's_charge": 1.9, "centre's_neighbours": [{"atoms": "Si2–N5", "group": "NH₂(Si), which leaves", "length_ang": 3.384, "bond_order": 0.03, "charge": -1.05, "hydrogen_bonds_accepted": 0}, {"atoms": "Si2–N1", "group": "NH₂", "length_ang": 1.717, "bond_order": 0.79, "charge": -1.07, "hydrogen_bonds_accepted": 0, "angle_from_the_leaving_atom": 171}, {"atoms": "Si2–N3", "group": "NH₃", "length_ang": 1.898, "bond_order": 0.5, "charge": -0.79, "hydrogen_bonds_accepted": 0, "angle_from_the_leaving_atom": 74}, {"atoms": "Si2–O4", "group": "OH", "length_ang": 1.719, "bond_order": 0.63, "charge": -0.91, "hydrogen_bonds_accepted": 1, "angle_from_the_leaving_atom": 87}, {"atoms": "Si2–F7", "group": "F", "length_ang": 1.695, "bond_order": 0.52, "charge": -0.64, "hydrogen_bonds_accepted": 0, "angle_from_the_leaving_atom": 74}, {"atoms": "Si2–F8", "group": "F", "length_ang": 1.68, "bond_order": 0.56, "charge": -0.61, "hydrogen_bonds_accepted": 0, "angle_from_the_leaving_atom": 69}], "other_changing_bonds": [{"atoms": "N3–H16", "length_ang": 1.073, "bond_order": 0.72}]}, {"point": "the products' complex", "molecules": "SiH₇N₂O₂F + SiH₅N + F⁻ + H₂O", "free_energy_at_25_C_kJ_per_mol": {"ωB97M-V": -33.8, "PBE0-D3(BJ)": -29.3, "r²SCAN-D4": -41.6, "LC-ωPBE-D3(BJ)": -28.0, "CCSD(T)": -30.3, "ωB97M-V in C-PCM": -30.7}, "energy_without_thermal_terms_by_ωB97M-V_kJ_per_mol": -118.1, "centre": "Si2", "centre's_charge": 1.84, "centre's_neighbours": [{"atoms": "Si2–N5", "group": "NH₂(Si), which leaves", "length_ang": 4.168, "bond_order": 0, "charge": -1.03, "hydrogen_bonds_accepted": 1}, {"atoms": "Si2–N1", "group": "NH₂", "length_ang": 1.721, "bond_order": 0.8, "charge": -1.05, "hydrogen_bonds_accepted": 0}, {"atoms": "Si2–N3", "group": "NH₃", "length_ang": 1.98, "bond_order": 0.42, "charge": -0.78, "hydrogen_bonds_accepted": 0}, {"atoms": "Si2–O4", "group": "OH", "length_ang": 1.692, "bond_order": 0.67, "charge": -0.94, "hydrogen_bonds_accepted": 0}, {"atoms": "Si2–F8", "group": "F", "length_ang": 1.723, "bond_order": 0.48, "charge": -0.66, "hydrogen_bonds_accepted": 0}, {"atoms": "Si2–O9", "group": "OH", "length_ang": 1.669, "bond_order": 0.72, "charge": -0.97, "hydrogen_bonds_accepted": 0}]}], "another_path": {"mechanism": "associative: the centre takes a new group, and the bond breaks afterwards", "points": ["the reactants' complex", "saddle 1", "intermediate 1", {"point": "saddle 5", "what": "Between the two ends of its descents, H16 moves from O9 to N5.", "unstable_mode_per_cm": "412i", "that_mode_mostly_changes": ["O9–H16", "N5–H16"], "free_energy_at_25_C_kJ_per_mol": {"ωB97M-V": 67.2, "PBE0-D3(BJ)": 61.8, "r²SCAN-D4": 48.7, "LC-ωPBE-D3(BJ)": 65.3, "CCSD(T)": 72.9, "ωB97M-V in C-PCM": 80.5}, "energy_without_thermal_terms_by_ωB97M-V_kJ_per_mol": -15.7, "centre": "Si2", "centre's_charge": 1.82, "centre's_neighbours": [{"atoms": "Si2–N5", "group": "NH₂(Si), which leaves", "length_ang": 1.906, "bond_order": 0.5, "charge": -1.03, "hydrogen_bonds_accepted": 0}, {"atoms": "Si2–N1", "group": "NH₃", "length_ang": 1.871, "bond_order": 0.52, "charge": -0.81, "hydrogen_bonds_accepted": 0, "angle_from_the_leaving_atom": 88}, {"atoms": "Si2–N3", "group": "NH₂", "length_ang": 1.704, "bond_order": 0.85, "charge": -1.03, "hydrogen_bonds_accepted": 0, "angle_from_the_leaving_atom": 92}, {"atoms": "Si2–O4", "group": "OH", "length_ang": 1.676, "bond_order": 0.71, "charge": -0.91, "hydrogen_bonds_accepted": 0, "angle_from_the_leaving_atom": 89}, {"atoms": "Si2–F7", "group": "F", "length_ang": 1.725, "bond_order": 0.49, "charge": -0.66, "hydrogen_bonds_accepted": 0, "angle_from_the_leaving_atom": 176}], "other_changing_bonds": [{"atoms": "N5–H16", "length_ang": 1.176, "bond_order": 0.56}, {"atoms": "O9–H16", "length_ang": 1.38, "bond_order": 0.3}]}, {"point": "intermediate 4", "what": "an adduct", "molecules": "Si₂H₁₁N₃OF⁺ + F⁻ + OH⁻ + H₂O", "free_energy_at_25_C_kJ_per_mol": {"ωB97M-V": 63.3, "PBE0-D3(BJ)": 60.4, "r²SCAN-D4": 47.9, "LC-ωPBE-D3(BJ)": 63.4, "CCSD(T)": 68.3, "ωB97M-V in C-PCM": 70.4}, "energy_without_thermal_terms_by_ωB97M-V_kJ_per_mol": -19.1, "centre": "Si2", "centre's_charge": 1.81, "centre's_neighbours": [{"atoms": "Si2–N5", "group": "NH₂(Si), which leaves", "length_ang": 1.938, "bond_order": 0.49, "charge": -0.99, "hydrogen_bonds_accepted": 0}, {"atoms": "Si2–N1", "group": "NH₂", "length_ang": 1.704, "bond_order": 0.86, "charge": -1.06, "hydrogen_bonds_accepted": 0, "angle_from_the_leaving_atom": 92}, {"atoms": "Si2–N3", "group": "NH₃", "length_ang": 1.984, "bond_order": 0.43, "charge": -0.76, "hydrogen_bonds_accepted": 0, "angle_from_the_leaving_atom": 175}, {"atoms": "Si2–O4", "group": "OH", "length_ang": 1.643, "bond_order": 0.78, "charge": -0.98, "hydrogen_bonds_accepted": 0, "angle_from_the_leaving_atom": 94}, {"atoms": "Si2–F8", "group": "F", "length_ang": 1.661, "bond_order": 0.54, "charge": -0.61, "hydrogen_bonds_accepted": 0, "angle_from_the_leaving_atom": 90}]}, {"point": "saddle 6", "what": "Between the two ends of its descents, H20 moves from N1 to O9.", "unstable_mode_per_cm": "366i", "that_mode_mostly_changes": ["O9–H20", "N1–H20"], "free_energy_at_25_C_kJ_per_mol": {"ωB97M-V": 62.1, "PBE0-D3(BJ)": 55.2, "r²SCAN-D4": 42.5, "LC-ωPBE-D3(BJ)": 61.1, "CCSD(T)": 68.3, "ωB97M-V in C-PCM": 71.4}, "energy_without_thermal_terms_by_ωB97M-V_kJ_per_mol": -24.1, "note": "By ωB97M-V, with the thermal terms, it lies under a neighbouring minimum, and so is no barrier from that side.", "centre": "Si2", "centre's_charge": 1.83, "centre's_neighbours": [{"atoms": "Si2–N5", "group": "NH₂(Si), which leaves", "length_ang": 2.067, "bond_order": 0.38, "charge": -0.97, "hydrogen_bonds_accepted": 0}, {"atoms": "Si2–N1", "group": "NH₃", "length_ang": 1.835, "bond_order": 0.57, "charge": -0.85, "hydrogen_bonds_accepted": 0, "angle_from_the_leaving_atom": 84}, {"atoms": "Si2–N3", "group": "NH₂", "length_ang": 1.71, "bond_order": 0.83, "charge": -1.04, "hydrogen_bonds_accepted": 0, "angle_from_the_leaving_atom": 89}, {"atoms": "Si2–O4", "group": "OH", "length_ang": 1.646, "bond_order": 0.77, "charge": -0.95, "hydrogen_bonds_accepted": 0, "angle_from_the_leaving_atom": 90}, {"atoms": "Si2–F7", "group": "F", "length_ang": 1.7, "bond_order": 0.5, "charge": -0.65, "hydrogen_bonds_accepted": 0, "angle_from_the_leaving_atom": 174}], "other_changing_bonds": [{"atoms": "N1–H20", "length_ang": 1.173, "bond_order": 0.56}, {"atoms": "O9–H20", "length_ang": 1.372, "bond_order": 0.3}]}, {"point": "intermediate 5", "what": "an adduct", "molecules": "Si₂H₁₀N₃OF + F⁻ + 2 H₂O", "free_energy_at_25_C_kJ_per_mol": {"ωB97M-V": 17.4, "PBE0-D3(BJ)": 22.1, "r²SCAN-D4": 12.6, "LC-ωPBE-D3(BJ)": 21.3, "CCSD(T)": 21.3, "ωB97M-V in C-PCM": 28.8}, "energy_without_thermal_terms_by_ωB97M-V_kJ_per_mol": -71.3, "centre": "Si2", "centre's_charge": 1.8, "centre's_neighbours": [{"atoms": "Si2–N5", "group": "NH₂(Si), which leaves", "length_ang": 2.022, "bond_order": 0.39, "charge": -0.96, "hydrogen_bonds_accepted": 0}, {"atoms": "Si2–N1", "group": "NH₂", "length_ang": 1.749, "bond_order": 0.74, "charge": -1.02, "hydrogen_bonds_accepted": 1, "angle_from_the_leaving_atom": 89}, {"atoms": "Si2–N3", "group": "NH₂", "length_ang": 1.726, "bond_order": 0.79, "charge": -1.05, "hydrogen_bonds_accepted": 0, "angle_from_the_leaving_atom": 88}, {"atoms": "Si2–O4", "group": "OH", "length_ang": 1.689, "bond_order": 0.68, "charge": -0.91, "hydrogen_bonds_accepted": 0, "angle_from_the_leaving_atom": 85}, {"atoms": "Si2–F7", "group": "F", "length_ang": 1.722, "bond_order": 0.49, "charge": -0.66, "hydrogen_bonds_accepted": 0, "angle_from_the_leaving_atom": 178}]}, {"point": "saddle 7", "what": "Between the two ends of its descents, Si2–N5 breaks.", "unstable_mode_per_cm": "110i", "that_mode_mostly_changes": ["Si2–N5"], "free_energy_at_25_C_kJ_per_mol": {"ωB97M-V": 20.4, "PBE0-D3(BJ)": 27.2, "r²SCAN-D4": 14.0, "LC-ωPBE-D3(BJ)": 30.0, "CCSD(T)": 26.9, "ωB97M-V in C-PCM": 26.3}, "energy_without_thermal_terms_by_ωB97M-V_kJ_per_mol": -65.0, "centre": "Si2", "centre's_charge": 1.85, "centre's_neighbours": [{"atoms": "Si2–N5", "group": "NH₂(Si), which leaves", "length_ang": 2.483, "bond_order": 0.18, "charge": -0.98, "hydrogen_bonds_accepted": 0}, {"atoms": "Si2–N1", "group": "NH₂", "length_ang": 1.718, "bond_order": 0.8, "charge": -1.05, "hydrogen_bonds_accepted": 0, "angle_from_the_leaving_atom": 83}, {"atoms": "Si2–N3", "group": "NH₂", "length_ang": 1.741, "bond_order": 0.74, "charge": -1.02, "hydrogen_bonds_accepted": 1, "angle_from_the_leaving_atom": 81}, {"atoms": "Si2–O4", "group": "OH", "length_ang": 1.638, "bond_order": 0.78, "charge": -0.96, "hydrogen_bonds_accepted": 0, "angle_from_the_leaving_atom": 84}, {"atoms": "Si2–F7", "group": "F", "length_ang": 1.665, "bond_order": 0.54, "charge": -0.63, "hydrogen_bonds_accepted": 0, "angle_from_the_leaving_atom": 179}]}, "the products' complex"]}, "net_reaction": {"about": "That bond's reaction with the neutral reagent, between separate molecules in the continuum with no explicit water, each at 1 mol/L but for water, which is pure. Against eight measured equilibria, ωB97M-V's net reactions are 28 kJ/mol (109%) too favourable for the four in which HF replaces a borate's OH, and 6 (47%) off on average for the rest. Against the NBS tables (Wagman et al., J. Phys. Chem. Ref. Data 11, Suppl. 2, 1982), ωB97M-V in SMD hydrates a lone HF 14 kJ/mol (43%) too weakly, and a water 4 kJ/mol (16%) too strongly, which by itself makes the side with HF too high.", "smiles": "F + N[Si](N)(O)N[SiH3] >> N[SiH3] + N[Si](N)(O)F", "free_energy_at_25_C_kJ_per_mol": {"ωB97M-V": -82.7, "PBE0-D3(BJ)": -78.6, "r²SCAN-D4": -87.0, "LC-ωPBE-D3(BJ)": -78.6, "CCSD(T)": -80.7, "ωB97M-V in C-PCM": -83.0}, "energy_without_thermal_terms_by_ωB97M-V_kJ_per_mol": -74.8}, "other_saddles_or_held_points": {"about": "These are the structures' own B3LYP-D4 energies, with no thermal terms, above the reactants' complex. None is on the paths above.", "list": [{"between": ["intermediate 1", "an adduct"], "is_a_saddle": true, "energy_kJ_per_mol": 50.7, "changing_bonds_ang": ["N–H 1.46", "F–H 1.27", "O–H 1.11", "O–H 1.11"]}, {"between": ["intermediate 5", "an adduct"], "is_a_saddle": true, "energy_kJ_per_mol": 67.9, "changing_bonds_ang": ["N–H 1.35", "F–H 1.33", "O–H 1.07", "O–H 1.19"]}]}, "starts_in_the_search": 9358, "series": ["Si–NHSiH₃, with NH₂ or OH on the centre, in which what changes is the number of OH groups on the centre", "Si(NH₂)₂(OH)–NHSiH₃ with each etchant"], "structures_ang": {"the separate cluster": ["N -0.468 0.579 2.081", "Si -0.015 0.574 0.437", "N 1.290 1.677 0.331", "O -1.118 1.071 -0.710", "N 0.180 -1.072 -0.034", "Si -0.251 -1.839 -1.521", "H -0.494 1.441 2.620", "H -1.112 -0.114 2.453", "H 1.650 1.953 -0.581", "H 2.042 1.643 1.017", "H -1.260 2.024 -0.802", "H 0.674 -1.667 0.631", "H -1.722 -1.955 -1.709", "H 0.326 -3.207 -1.509", "H 0.279 -1.109 -2.703"], "the reactants' complex": ["N -1.365 1.876 -1.622", "Si -0.423 0.752 -0.779", "N 0.668 1.616 0.431", "O 0.603 0.033 -1.797", "N -1.404 -0.237 0.193", "Si -3.120 -0.473 0.155", "F 1.694 -2.071 -1.115", "F 1.928 0.039 2.068", "O 3.649 -0.781 0.197", "O 0.636 -2.161 1.357", "H -2.021 2.492 -1.147", "H -1.031 2.286 -2.492", "H 1.390 2.175 -0.038", "H 0.135 2.269 1.018", "H 1.059 -0.855 -1.533", "H -0.882 -0.926 0.756", "H -3.483 -1.326 1.313", "H -3.830 0.826 0.257", "H -3.595 -1.141 -1.086", "H 1.185 0.955 1.110", "H 3.089 -0.442 0.937", "H 3.004 -1.295 -0.344", "H 0.999 -2.237 0.441", "H 1.115 -1.374 1.720"], "saddle 1": ["N -0.314 -1.147 2.876", "Si -0.359 -1.077 1.151", "N -1.167 0.540 0.820", "O -1.445 -2.286 0.845", "N 1.292 -1.097 0.725", "Si 2.037 -1.046 -0.837", "F -0.435 -1.037 -1.112", "F 0.459 2.515 0.960", "O 0.330 3.140 -1.574", "O -0.844 0.881 -2.806", "H -1.188 -1.234 3.389", "H 0.323 -0.534 3.381", "H -0.465 1.369 0.900", "H -1.919 0.726 1.492", "H -1.617 -2.360 -0.107", "H 1.932 -1.202 1.513", "H 1.831 0.201 -1.610", "H 3.500 -1.066 -0.516", "H 1.825 -2.230 -1.706", "H -1.573 0.589 -0.119", "H -0.089 2.358 -1.995", "H 0.391 2.908 -0.607", "H -0.702 0.123 -2.173", "H -1.805 0.964 -2.889"], "intermediate 1": ["N -0.547 1.673 -1.037", "Si -0.219 0.712 0.387", "N -0.520 -0.940 -0.756", "O 1.363 0.228 0.613", "N -1.443 0.146 1.484", "Si -1.993 0.969 2.897", "F 0.017 2.112 1.360", "F 2.234 -1.058 -1.511", "O 2.250 -3.578 -0.902", "O 1.786 1.282 -2.704", "H -1.209 1.324 -1.728", "H -0.731 2.661 -0.873", "H -1.390 -0.930 -1.297", "H 0.267 -1.060 -1.410", "H 1.759 -0.307 -0.121", "H -0.538 -1.791 -0.187", "H -0.940 1.162 3.930", "H -3.059 0.124 3.503", "H -2.587 2.304 2.621", "H -1.911 -0.737 1.294", "H 2.122 -3.610 0.057", "H 2.253 -2.606 -1.127", "H 2.036 0.398 -2.338", "H 1.000 1.526 -2.156"], "saddle 2": ["N -0.614 1.259 -0.449", "Si 0.257 0.167 0.641", "N -0.799 -1.328 -0.202", "O 1.295 -1.054 1.277", "N -0.789 0.296 2.052", "Si -2.193 1.267 2.132", "F 1.413 1.395 0.969", "F 1.618 -0.314 -1.160", "O 1.951 -2.777 -1.925", "O 1.889 1.600 -2.875", "H -1.007 0.890 -1.312", "H -0.125 2.124 -0.672", "H -1.776 -1.082 -0.379", "H -0.388 -1.622 -1.092", "H 2.049 -1.180 0.686", "H -0.799 -2.145 0.412", "H -1.972 2.730 1.955", "H -2.772 1.098 3.500", "H -3.268 0.883 1.174", "H -0.520 -0.200 2.899", "H 1.749 -3.304 -1.138", "H 1.837 -1.832 -1.628", "H 1.757 0.879 -2.196", "H 1.205 2.254 -2.669"], "intermediate 2": ["N -1.748 0.219 0.372", "Si -0.348 -0.871 0.827", "N 0.135 -1.114 -1.127", "O -1.399 -2.276 0.631", "N 0.829 0.558 0.894", "Si 2.521 0.359 1.130", "F -0.639 -0.803 2.538", "F 1.002 -1.964 1.112", "O 0.604 2.169 -1.431", "O -1.915 1.111 -2.136", "H -0.278 1.912 -1.780", "H -1.718 1.103 0.884", "H -1.893 0.743 -1.168", "H 0.570 -0.292 -1.553", "H -0.924 -3.093 0.830", "H -0.696 -1.334 -1.678", "H 3.159 1.710 1.158", "H 3.129 -0.384 -0.004", "H 2.959 -0.312 2.389", "H 0.785 -1.894 -1.241", "H 0.696 1.617 -0.606", "H -2.639 -0.212 0.623", "H 0.458 1.304 1.486", "H -2.649 1.743 -2.150"], "saddle 3": ["N -0.602 -0.246 -1.903", "Si 0.879 0.163 -0.932", "N -0.024 1.810 -0.247", "O 1.808 -1.199 -1.512", "N 0.181 -0.802 0.588", "Si 1.284 -1.181 1.906", "F 1.483 1.236 -2.150", "F 2.196 0.661 0.101", "O -3.039 0.403 -0.778", "O -1.767 0.425 1.628", "H -2.174 0.189 -1.249", "H -0.713 -1.256 -2.010", "H -2.743 0.416 0.167", "H 0.668 2.502 0.049", "H 2.688 -1.235 -1.114", "H -0.587 2.243 -0.982", "H 2.568 -1.775 1.465", "H 0.610 -2.186 2.775", "H 1.527 0.027 2.725", "H -0.651 1.639 0.549", "H -0.226 -1.673 0.233", "H -0.532 0.119 -2.854", "H -0.793 -0.231 1.117", "H -2.041 -0.049 2.427"], "intermediate 3": ["N -0.562 -0.198 -1.944", "Si 0.907 0.202 -0.960", "N -0.025 1.790 -0.261", "O 1.795 -1.192 -1.494", "N 0.142 -0.831 0.568", "Si 1.235 -1.256 1.911", "F 1.587 1.271 -2.123", "F 2.173 0.635 0.150", "O -3.019 -0.053 -0.630", "O -1.837 0.776 1.616", "H -2.156 -0.118 -1.138", "H -0.512 -1.144 -2.326", "H -2.707 0.229 0.276", "H 0.648 2.489 0.061", "H 2.670 -1.255 -1.088", "H -0.584 2.235 -0.993", "H 2.490 -1.852 1.411", "H 0.535 -2.268 2.744", "H 1.476 -0.055 2.734", "H -0.671 1.585 0.532", "H -0.270 -1.680 0.167", "H -0.652 0.417 -2.754", "H -0.676 -0.296 0.992", "H -1.988 0.571 2.549"], "saddle 4": ["N -0.171 3.250 0.588", "Si -0.091 1.664 -0.066", "N 1.254 0.768 0.931", "O -1.202 0.825 0.941", "N 0.440 -1.283 -1.642", "Si -1.141 -1.808 -2.035", "F 1.138 1.965 -1.193", "F -1.137 1.489 -1.369", "O -0.790 -1.679 2.192", "O 1.499 -1.959 0.937", "H 0.213 4.042 0.080", "H -0.951 3.524 1.177", "H 0.924 -1.629 -0.802", "H 1.088 0.936 1.928", "H -2.104 0.825 0.592", "H 1.337 -0.298 0.846", "H -1.626 -1.041 -3.211", "H -2.051 -1.592 -0.883", "H -1.269 -3.256 -2.393", "H 2.179 1.152 0.721", "H 1.095 -1.068 -2.390", "H -1.025 -0.806 1.814", "H 2.281 -2.161 1.471", "H 0.110 -1.861 1.766"], "the products' complex": ["N 0.931 1.381 1.705", "Si 0.979 -0.334 1.830", "N -0.883 -0.395 1.160", "O 0.386 -1.127 3.201", "N -1.117 1.098 -1.477", "Si 0.338 1.877 -2.000", "F -0.472 -2.724 -0.396", "F 2.576 -0.267 2.475", "O 1.472 -1.331 0.585", "O -1.469 -1.743 -2.527", "H 1.752 1.950 1.887", "H 0.190 1.907 1.256", "H 0.756 -1.871 0.148", "H -1.007 0.202 0.320", "H 1.076 -1.306 3.855", "H -1.570 -0.102 1.859", "H 0.333 2.325 -3.423", "H 1.460 0.922 -1.838", "H 0.563 3.080 -1.161", "H -1.117 -1.349 0.852", "H -1.963 1.669 -1.452", "H -1.329 0.193 -1.919", "H -1.056 -2.151 -1.702", "H -0.830 -1.906 -3.235"], "saddle 5": ["N 1.586 0.600 1.025", "Si 1.210 -0.887 -0.047", "N 0.368 -2.211 0.618", "O 1.778 -0.699 -1.612", "N -0.408 -0.021 -0.562", "Si -1.243 -0.570 -2.024", "F 2.717 -1.552 0.463", "F 0.595 2.629 -0.303", "O -2.014 0.135 1.418", "O -1.356 2.748 1.504", "H 1.302 1.507 0.543", "H 1.053 0.562 1.902", "H 0.845 -2.983 1.072", "H -0.643 -2.277 0.680", "H -0.182 0.986 -0.688", "H -1.164 0.005 0.338", "H -0.713 0.131 -3.214", "H -2.686 -0.252 -1.883", "H -1.087 -2.033 -2.178", "H 2.574 0.651 1.287", "H 2.669 -1.050 -1.754", "H -2.916 0.021 1.085", "H -0.636 2.770 0.825", "H -1.650 1.791 1.504"], "intermediate 4": ["N -1.966 -0.837 1.091", "Si -0.274 -0.792 0.901", "N -0.076 -2.074 2.401", "O 0.801 0.185 1.668", "N -0.422 0.346 -0.661", "Si -0.159 -0.340 -2.281", "F -2.866 1.256 -0.679", "F 0.449 -1.968 -0.024", "O 1.493 2.202 0.290", "O 2.435 2.289 -2.147", "H -2.441 -1.300 1.860", "H -2.566 -0.188 0.573", "H 0.908 -2.323 2.539", "H -0.584 -2.952 2.254", "H 1.097 1.045 1.171", "H -1.405 0.785 -0.671", "H -0.488 0.704 -3.280", "H 1.251 -0.749 -2.446", "H -1.071 -1.490 -2.461", "H -0.404 -1.685 3.291", "H 1.102 3.040 0.574", "H 0.237 1.147 -0.500", "H 2.869 1.433 -2.270", "H 2.082 2.267 -1.195"], "saddle 6": ["N 0.805 -0.890 -1.532", "Si -0.500 0.393 -1.395", "N -2.153 -0.045 -1.439", "O 0.117 1.882 -1.059", "N -0.460 -0.066 0.621", "Si -1.336 -1.453 1.310", "F -0.440 0.639 -3.076", "F -0.168 2.596 1.359", "O 2.376 -0.473 0.414", "O 2.275 1.747 1.981", "H 0.434 -1.841 -1.434", "H 1.266 -0.862 -2.446", "H -2.675 0.079 -2.303", "H -2.768 -0.038 -0.632", "H -0.671 0.822 1.116", "H 0.561 -0.199 0.800", "H -1.050 -2.634 0.466", "H -0.863 -1.694 2.693", "H -2.782 -1.143 1.320", "H 1.605 -0.756 -0.685", "H 0.037 2.220 -0.114", "H 2.673 -1.297 0.825", "H 2.350 0.923 1.428", "H 1.367 2.091 1.783"], "intermediate 5": ["N 1.476 1.587 1.019", "Si 1.498 0.126 0.059", "N 0.696 0.040 -1.467", "O 2.144 -1.280 0.734", "N -0.230 -0.448 0.939", "Si -0.643 -2.189 0.865", "F 2.993 0.544 -0.684", "F -2.225 0.938 -0.307", "O -2.887 -0.880 -2.013", "O -0.718 3.095 -0.123", "H 2.345 2.120 1.034", "H 1.083 1.571 1.958", "H -0.309 0.171 -1.539", "H 1.169 0.423 -2.280", "H 3.069 -1.430 0.491", "H -0.196 -0.173 1.927", "H 0.035 -2.886 1.976", "H -0.258 -2.741 -0.446", "H -2.111 -2.313 1.039", "H -1.013 0.118 0.525", "H -2.628 -0.166 -1.361", "H -2.046 -1.222 -2.349", "H -1.340 2.330 -0.231", "H 0.094 2.665 0.240"], "saddle 7": ["N -1.043 -0.155 2.546", "Si 0.319 0.404 1.661", "N 1.632 -0.653 1.226", "O 0.139 1.719 0.702", "N -0.782 -0.803 -0.209", "Si -2.426 -0.315 -0.610", "F 1.082 1.185 2.919", "F -0.699 1.603 -1.684", "O 3.083 0.310 -1.030", "O 1.157 0.547 -3.053", "H -1.585 -0.961 2.253", "H -0.987 -0.112 3.562", "H 2.335 -0.759 1.959", "H 1.401 -1.579 0.870", "H -0.202 1.653 -0.243", "H -0.117 -0.607 -0.958", "H -2.788 1.010 -0.072", "H -2.727 -0.393 -2.059", "H -3.285 -1.316 0.082", "H -0.714 -1.800 0.009", "H 2.414 0.371 -1.750", "H 2.571 0.006 -0.238", "H 0.831 -0.317 -3.343", "H 0.391 0.962 -2.542"]}, "run_times": ["search by a learned potential (OrbMol-v2) plus a model of solvation (24 atoms): 692 s on 32 vCPUs (AMD EPYC).", "convergence of saddles, with the descents to their ends, by B3LYP-D4 in C-PCM water, in PySCF, 10 runs (24 atoms): 250 to 682 s each on 8 vCPUs (AMD EPYC, Intel Xeon).", "relaxation of the lowest candidates by B3LYP-D4 in C-PCM water, in PySCF, 8 runs (24 atoms): 27 to 375 s each on 8 vCPUs (AMD EPYC, Intel Xeon).", "vibrations by B3LYP-D4 in C-PCM water, in PySCF, 15 runs (15 to 24 atoms): 123 to 838 s each on 16 vCPUs (AMD EPYC, Intel Xeon).", "def2-TZVPD single points in PySCF, in four functionals in SMD water, and in ωB97M-V also in C-PCM and a vacuum, 21 runs (2 to 24 atoms): 11 to 747 s each on 4 vCPUs (AMD EPYC, Intel Xeon).", "search by a learned potential (OrbMol-v2) plus a model of solvation, 2 runs (9 to 15 atoms): 139 to 158 s each on 16 vCPUs (AMD EPYC).", "relaxation of the lowest candidates by B3LYP-D4 in C-PCM water, in PySCF, 5 runs (2 to 15 atoms): 12 to 186 s each on 4 vCPUs (AMD EPYC).", "vibrations by B3LYP-D4 in C-PCM water, in PySCF, 4 runs (2 to 10 atoms): 7 to 106 s each on 4 vCPUs (AMD EPYC).", "search by a learned potential (OrbMol-v2) plus a model of solvation, 3 runs (2 to 10 atoms): 11 to 41 s each on 4 vCPUs (AMD EPYC)."]}